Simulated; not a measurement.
{"material": "KTaO₃/LaAl₀.₇₅Lu₀.₂₅O₃ on LaAl₀.₇₅Lu₀.₂₅O₃(001)", "family": "junctions of perovskite oxides", "design": {"substrate": "LaAl0.75Lu0.25O3", "face": "001", "first": "KTaO3", "second": "LaAl0.75Lu0.25O3"}, "junction": "KTaO₃/LaAl₀.₇₅Lu₀.₂₅O₃ on LaAl₀.₇₅Lu₀.₂₅O₃(001)", "structure": "perovskite", "substrate": "LaAl₀.₇₅Lu₀.₂₅O₃", "face": "(001)", "method": {"program": "dft", "version": "0.2.0 for most permittivities and relaxations of superlattices", "settings": "PAW at 520 eV. Each layer is relaxed in r²SCAN as a strained bulk crystal. Its band edges are those of a dielectric-dependent hybrid, which is PBE0 with its share of exact exchange set once to the inverse of the layer's electronic permittivity in r²SCAN. r²SCAN adds the shifts from a finer k-mesh and from spin–orbit coupling. The potentials at the atoms of an r²SCAN superlattice line up the two layers, whose middles are held while the interfaces relax, and the barriers are the mean of its two interfaces'."}, "check_against_measurements": {"summary": "The barrier for holes was compared with five measured junctions (Schafranek et al., 2011; Treske et al., 2015; Baniecki et al., 2017; Kim et al., 2019; Hoffmann et al., 2026), which are too few for a verdict. Two of the five are photoemission values that their authors think 0.3 and 0.4 eV too small, and two more junctions were left out since laboratories disagree. Its mean error was 0.58 eV in a value, more than the measured values' mean size of 0.34 eV, and 0.43 eV in a change between two junctions, which beats predicting no change (0.73 eV) only through one of the five. Two barriers calculated as 1.1 eV were measured as 0.16 and 0.30 eV, and one calculated as −0.54 eV as 0.15 eV. HSE06, which hadn't been chosen beforehand, did better on the same five, with 0.37 eV in a value and 0.16 eV in a change. The barrier for electrons did worse than predicting no change, with a mean error of 1.2 eV on six junctions, whose values were derived from valence offsets and gaps, or from tunnelling fits that their authors call underestimates (Kim et al., 2017 and 2019; Cho et al., 2021). Alloys and the gaps are unchecked.", "properties": {"barrier for holes": {"bar": "missed, with too few cases, an error in a change of 0.43 eV, against a bar of 0.35 and 0.73 for predicting no change, and an error in a value of 0.58 eV, against a bar of 0.17", "least_change_taken_as_resolved": "0.75 eV"}}, "failed": {"barrier for electrons": "an error in a change of 0.83 eV, against a bar of 0.13 and 0.27 for predicting no change"}}, "warnings": "An alloy is one small ordered cell, the interfaces are undoped, and the atoms don't vibrate. Whether a layer could be grown, or would relax its strain, separate or take another structure, is untested. Each bulk layer keeps a centre of inversion, so a ferroelectric is calculated unpolarised. The superlattice's free planes can polarise. In five junctions with a titanate, barring their moves in the plane changed the r²SCAN line-up by up to 0.05 eV. Relaxed in the DFT code's r²SCAN, eleven alloys' lattice constants lay from 0.1% below to 0.8% above the interpolated ones, so an alloy's strains can be out by that much. Two B cations in equal amounts are in rock-salt order, whose gap may be far from a random alloy's. The layers share an AO plane at one interface and a BO₂ plane at the other, and the barriers are the mean of the two. Those planes leave no charge even where the cations' valences differ, so any electron gas is left out.", "definitions": "The barrier for electrons is the second layer's conduction edge less the first's, and that for holes is the first's valence edge less the second's. Of the four methods, the last is the result, and the only one that the check against measurements speaks of. The substrate only sets the lattice in the plane. Strain is positive under tension, against a lattice that in an alloy is interpolated linearly between calculated ones.", "barriers_from_the_first_layer_into_the_second_eV": {"r²SCAN": {"electrons": 2.346, "holes": -0.641}, "HSE06": {"electrons": 2.383, "holes": -0.408}, "dielectric-dependent hybrid": {"electrons": 2.44, "holes": -0.299}, "that hybrid with spin–orbit coupling": {"electrons": 2.589, "holes": -0.511}}, "calculated_alignment": "staggered (type II)", "layers": [{"material": "KTaO₃", "is_an_ordered_model_of_an_alloy": false, "strains_along_the_cell_vectors_in_the_plane_percent": [-2.52, -2.52], "principal_strains_in_the_plane_percent": [-2.52, -2.52], "strain_along_the_growth_percent": 0.96, "mean_bonds_A": {"Ta–O": 1.968}, "mean_B_O_B_angles_degrees": {"in the plane": 179.7, "across the plane": 179.9}, "electronic_permittivity_r2scan": 4.85, "share_of_exact_exchange": 0.206, "orbitals_of_the_edges_r2scan": {"valence": {"O 2p": 0.999}, "conduction": {"Ta 5d": 1.0}}, "gap_eV": {"r²SCAN": 2.689, "HSE06": 3.651, "dielectric-dependent hybrid": 4.009, "that hybrid with spin–orbit coupling": 3.865}, "structure_before_relaxing_A": {"symbols": ["O", "O", "O", "O", "O", "O", "O", "O", "O", "O", "O", "O", "Ta", "Ta", "Ta", "Ta", "K", "K", "K", "K"], "cell": [[5.501, 0.0, 0.0], [0.0, 5.501, 0.0], [0.0, 0.0, 8.102964]], "positions": [[1.237725, 1.512775, -0.202584], [3.988225, 1.237725, 0.202584], [1.512775, 4.263275, -0.202584], [4.263275, 3.988225, 0.202584], [0.275036, 0.0, 2.025741], [2.475464, 2.7505, 2.025741], [1.237725, 1.512775, 4.254067], [3.988225, 1.237725, 3.848898], [1.512775, 4.263275, 4.254067], [4.263275, 3.988225, 3.848898], [-0.275036, 0.0, 6.077223], [3.025536, 2.7505, 6.077223], [0.0, 0.0, 0.0], [2.7505, 2.7505, 0.0], [0.0, 0.0, 4.051482], [2.7505, 2.7505, 4.051482], [2.7505, 0.0, 2.025741], [0.0, 2.7505, 2.025741], [2.7505, 0.0, 6.077223], [0.0, 2.7505, 6.077223]]}, "structure_after_relaxing_A": {"symbols": ["O", "O", "O", "O", "O", "O", "O", "O", "O", "O", "O", "O", "Ta", "Ta", "Ta", "Ta", "K", "K", "K", "K"], "cell": [[5.501, 0.0, 0.0], [0.0, 5.501, 0.0], [0.0, 0.0, 8.056356]], "positions": [[1.371563, 1.378936, 8.05542], [4.122063, 1.371564, 0.000936], [1.378937, 4.129436, 8.05542], [4.129437, 4.122064, 0.000936], [0.000998, 4.9e-05, 2.014089], [2.749502, 2.750549, 2.014089], [1.371563, 1.378936, 4.029114], [4.122063, 1.371564, 4.027242], [1.378937, 4.129436, 4.029114], [4.129437, 4.122064, 4.027242], [5.500002, -4.9e-05, 6.042267], [2.751498, 2.750451, 6.042267], [0.0, 0.0, 0.0], [2.7505, 2.7505, 0.0], [0.0, 0.0, 4.028178], [2.7505, 2.7505, 4.028178], [2.750443, -9.2e-05, 2.014089], [5.7e-05, 2.750408, 2.014089], [2.750557, 9.2e-05, 6.042267], [-5.7e-05, 2.750592, 6.042267]]}}, {"material": "LaAl₀.₇₅Lu₀.₂₅O₃", "is_an_ordered_model_of_an_alloy": true, "strains_along_the_cell_vectors_in_the_plane_percent": [0.0, 0.0], "principal_strains_in_the_plane_percent": [0.0, 0.0], "strain_along_the_growth_percent": 0.7, "mean_bonds_A": {"Al–O": 1.929, "Lu–O": 2.137}, "warning": "The spin–orbit shift of a valence edge with Lu 4f in it is r²SCAN's, and is too large. In LaLuO₃ the DFT code gives 0.21 eV in r²SCAN, and 0.04 eV in the hybrid itself.", "mean_B_O_B_angles_degrees": {"in the plane": 159.6, "across the plane": 162.0}, "electronic_permittivity_r2scan": 4.43, "share_of_exact_exchange": 0.226, "orbitals_of_the_edges_r2scan": {"valence": {"O 2p": 0.755, "Lu 4f": 0.223, "La 5p": 0.005, "La 5d": 0.006, "La 4f": 0.006}, "conduction": {"O 2s": 0.037, "O 2p": 0.056, "Lu 5d": 0.006, "La 5d": 0.65, "La 4f": 0.25}}, "gap_eV": {"r²SCAN": 4.394, "HSE06": 5.626, "dielectric-dependent hybrid": 6.15, "that hybrid with spin–orbit coupling": 5.942}, "structure_before_relaxing_A": {"symbols": ["O", "O", "O", "O", "O", "O", "O", "O", "O", "O", "O", "O", "Al", "Al", "Al", "Lu", "La", "La", "La", "La"], "cell": [[5.501, 0.0, 0.0], [0.0, 5.501, 0.0], [0.0, 0.0, 7.779]], "positions": [[1.237725, 1.512775, -0.19449], [3.988225, 1.237725, 0.19449], [1.512775, 4.263275, -0.19449], [4.263275, 3.988225, 0.19449], [0.275029, 0.0, 1.94475], [2.475471, 2.7505, 1.94475], [1.237725, 1.512775, 4.08399], [3.988225, 1.237725, 3.69501], [1.512775, 4.263275, 4.08399], [4.263275, 3.988225, 3.69501], [-0.275029, 0.0, 5.83425], [3.025529, 2.7505, 5.83425], [0.0, 0.0, 0.0], [2.7505, 2.7505, 0.0], [0.0, 0.0, 3.8895], [2.7505, 2.7505, 3.8895], [2.7505, 0.0, 1.94475], [0.0, 2.7505, 1.94475], [2.7505, 0.0, 5.83425], [0.0, 2.7505, 5.83425]]}, "structure_after_relaxing_A": {"symbols": ["O", "O", "O", "O", "O", "O", "O", "O", "O", "O", "O", "O", "Al", "Al", "Al", "Lu", "La", "La", "La", "La"], "cell": [[5.501, 0.0, 0.0], [0.0, 5.501, 0.0], [0.000551, 0.065824, 7.833413]], "positions": [[1.406301, 1.397104, 7.592424], [4.169378, 1.404914, 0.1861], [1.332173, 4.16191, 7.647313], [4.09525, 4.16972, 0.240989], [0.312573, 0.083498, 1.905916], [2.455198, 2.733242, 1.805812], [0.970793, 1.617307, 4.143469], [3.927477, 1.010223, 3.70399], [1.574074, 4.556601, 4.129422], [4.530758, 3.949518, 3.689944], [5.188978, -0.017674, 5.927496], [3.046353, 2.833582, 6.027601], [-0.0, -0.0, 0.0], [2.7505, 2.7505, 0.0], [0.000276, 0.032912, 3.916706], [2.750776, 2.783412, 3.916706], [2.749244, -0.015282, 1.873392], [-0.000256, 2.698928, 1.875456], [2.752307, 0.081106, 5.96002], [0.000807, 2.867896, 5.957957]]}}], "superlattice": {"thicknesses_A": {"KTaO₃": 22.2, "LaAl₀.₇₅Lu₀.₂₅O₃": 25.5}, "atoms_held": [1, 3, 6, 8, 11, 14, 17, 20, 23, 26, 29, 31, 34, 36, 39, 42, 45, 48, 51, 53, 56, 59, 63, 66, 70, 73, 76, 79, 82, 85, 89, 92, 95, 98, 102, 105, 108, 111, 115, 118], "structure_before_relaxing_A": {"symbols": ["O", "O", "O", "O", "O", "O", "O", "O", "O", "O", "O", "O", "O", "O", "O", "O", "O", "O", "O", "O", "O", "O", "O", "O", "O", "O", "O", "O", "O", "O", "O", "O", "O", "Ta", "Ta", "Ta", "Ta", "Ta", "Ta", "Ta", "Ta", "Ta", "Ta", "Ta", "K", "K", "K", "K", "K", "K", "K", "K", "K", "K", "K", "O", "O", "O", "O", "O", "O", "O", "O", "O", "O", "O", "O", "O", "O", "O", "O", "O", "O", "O", "O", "O", "O", "O", "O", "O", "O", "O", "O", "O", "O", "O", "O", "O", "O", "O", "O", "O", "O", "O", "Al", "Al", "Al", "Al", "Al", "Al", "Al", "Al", "Al", "Al", "Lu", "Lu", "Lu", "La", "La", "La", "La", "La", "La", "La", "La", "La", "La", "La", "La", "La"], "cell": [[5.501, 0.0, 0.0], [0.0, 5.501, 0.0], [0.001791, 0.213928, 47.613571]], "positions": [[1.373354, 1.592864, 47.612635], [1.371563, 1.378936, 8.05542], [1.371563, 1.378936, 16.111776], [4.122063, 1.371564, 8.057292], [4.122063, 1.371564, 16.113648], [1.380728, 4.343364, 47.612635], [1.378937, 4.129436, 8.05542], [1.378937, 4.129436, 16.111776], [4.129437, 4.122064, 8.057292], [4.129437, 4.122064, 16.113648], [0.000998, 5.501049, 2.014089], [0.000998, 5.501049, 10.070445], [0.000998, 5.501049, 18.126801], [2.749502, 2.750549, 2.014089], [2.749502, 2.750549, 10.070445], [2.749502, 2.750549, 18.126801], [1.371563, 1.378936, 4.029114], [1.371563, 1.378936, 12.08547], [1.371563, 1.378936, 20.141826], [4.122063, 1.371564, 4.027242], [4.122063, 1.371564, 12.083598], [4.122063, 1.371564, 20.139954], [1.378937, 4.129436, 4.029114], [1.378937, 4.129436, 12.08547], [1.378937, 4.129436, 20.141826], [4.129437, 4.122064, 4.027242], [4.129437, 4.122064, 12.083598], [4.129437, 4.122064, 20.139954], [5.500002, 5.500951, 6.042267], [5.500002, 5.500951, 14.098623], [2.751498, 2.750451, 6.042267], [2.751498, 2.750451, 14.098623], [2.751498, 2.750451, 22.154979], [0.0, 0.0, -0.0], [5.501, 5.501, 8.056356], [5.501, 5.501, 16.112712], [2.7505, 2.7505, 8.056356], [2.7505, 2.7505, 16.112712], [5.501, 5.501, 4.028178], [5.501, 5.501, 12.084534], [5.501, 5.501, 20.14089], [2.7505, 2.7505, 4.028178], [2.7505, 2.7505, 12.084534], [2.7505, 2.7505, 20.14089], [2.750443, 5.500908, 2.014089], [2.750443, 5.500908, 10.070445], [2.750443, 5.500908, 18.126801], [5.501057, 2.750408, 2.014089], [5.501057, 2.750408, 10.070445], [5.501057, 2.750408, 18.126801], [2.750557, 5.501092, 6.042267], [2.750557, 5.501092, 14.098623], [5.500943, 2.750592, 6.042267], [5.500943, 2.750592, 14.098623], [5.500943, 2.750592, 22.154979], [1.405888, 1.347736, 23.872343], [1.406439, 1.41356, 31.705756], [1.40699, 1.479384, 39.539169], [4.169516, 1.42137, 24.299432], [4.170067, 1.487194, 32.132845], [4.170618, 1.553018, 39.966258], [4.169378, 1.404914, 0.1861], [1.33176, 4.112542, 23.927232], [1.332311, 4.178366, 31.760645], [1.332862, 4.24419, 39.594058], [4.095388, 4.186176, 24.354321], [4.095939, 4.252, 32.187734], [4.09649, 4.317824, 40.021147], [4.09525, 4.16972, 0.240989], [0.312711, 5.600954, 26.019248], [0.313262, 0.165778, 33.852661], [0.313813, 0.231602, 41.686074], [2.455336, 2.749698, 25.919144], [2.455887, 2.815522, 33.752557], [2.456438, 2.881346, 41.58597], [0.970931, 1.633763, 28.256801], [0.971482, 1.699587, 36.090214], [0.972033, 1.765411, 43.923627], [3.927615, 1.026679, 27.817322], [3.928166, 1.092503, 35.650735], [3.928717, 1.158327, 43.484148], [1.574212, 4.573057, 28.242754], [1.574763, 4.638881, 36.076167], [1.575314, 4.704705, 43.90958], [4.530896, 3.965974, 27.803276], [4.531447, 4.031798, 35.636689], [4.531998, 4.097622, 43.470102], [5.188565, 5.433958, 22.207415], [5.189116, 5.499782, 30.040828], [5.189667, 5.565606, 37.874241], [5.190218, 5.63143, 45.707654], [3.046491, 2.850038, 30.140933], [3.047042, 2.915862, 37.974346], [3.047593, 2.981686, 45.807759], [5.501138, 5.517456, 24.113332], [5.501689, 5.58328, 31.946745], [5.50224, 5.649104, 39.780158], [2.750638, 2.766956, 24.113332], [2.751189, 2.83278, 31.946745], [2.75174, 2.898604, 39.780158], [2.7505, 2.7505, 0.0], [5.501414, 5.550368, 28.030038], [5.501965, 5.616192, 35.863451], [5.502516, 5.682016, 43.696864], [2.750914, 2.799868, 28.030038], [2.751465, 2.865692, 35.863451], [2.752016, 2.931516, 43.696864], [2.749382, 5.502174, 25.986724], [2.749933, 5.567998, 33.820137], [2.750484, 5.633822, 41.65355], [5.500882, 2.715384, 25.988788], [5.501433, 2.781208, 33.822201], [5.501984, 2.847032, 41.655614], [2.751894, 5.532738, 22.239939], [2.752445, 5.598562, 30.073352], [2.752996, 5.664386, 37.906765], [2.753547, 0.22921, 45.740178], [5.501945, 2.884352, 30.071289], [0.001496, 2.950176, 37.904702], [0.002047, 3.016, 45.738115]]}, "structure_after_relaxing_A": {"symbols": ["O", "O", "O", "O", "O", "O", "O", "O", "O", "O", "O", "O", "O", "O", "O", "O", "O", "O", "O", "O", "O", "O", "O", "O", "O", "O", "O", "O", "O", "O", "O", "O", "O", "Ta", "Ta", "Ta", "Ta", "Ta", "Ta", "Ta", "Ta", "Ta", "Ta", "Ta", "K", "K", "K", "K", "K", "K", "K", "K", "K", "K", "K", "O", "O", "O", "O", "O", "O", "O", "O", "O", "O", "O", "O", "O", "O", "O", "O", "O", "O", "O", "O", "O", "O", "O", "O", "O", "O", "O", "O", "O", "O", "O", "O", "O", "O", "O", "O", "O", "O", "O", "Al", "Al", "Al", "Al", "Al", "Al", "Al", "Al", "Al", "Al", "Lu", "Lu", "Lu", "La", "La", "La", "La", "La", "La", "La", "La", "La", "La", "La", "La", "La"], "cell": [[5.501, 0.0, 0.0], [0.0, 5.501, 0.0], [0.001791, 0.213928, 47.613571]], "positions": [[1.433628, 1.566537, 47.433895], [1.371563, 1.378936, 8.05542], [1.387976, 1.366221, 16.109162], [4.122063, 1.371564, 8.057292], [4.136993, 1.391242, 16.127461], [1.368672, 4.289535, 47.454065], [1.378937, 4.129436, 8.05542], [1.362861, 4.116393, 16.117632], [4.129437, 4.122064, 8.057292], [4.113673, 4.139819, 16.122355], [0.065186, 5.503295, 2.028699], [0.000998, 5.501049, 10.070445], [0.014288, 5.513012, 18.141887], [2.704637, 2.740926, 2.006214], [2.749502, 2.750549, 10.070445], [2.730455, 2.757599, 18.145427], [1.370738, 1.373405, 4.051057], [1.371563, 1.378936, 12.08547], [1.215859, 1.544908, 20.191173], [4.130844, 1.367072, 4.009167], [4.122063, 1.371564, 12.083598], [3.909309, 1.175414, 20.205036], [1.37776, 4.132373, 4.046218], [1.378937, 4.129436, 12.08547], [1.5824, 4.347031, 20.266116], [4.136115, 4.126439, 4.005266], [4.129437, 4.122064, 12.083598], [4.291246, 3.969882, 20.113235], [5.492129, 5.499112, 6.05081], [5.500002, 5.500951, 14.098623], [2.760768, 2.750544, 6.054135], [2.751498, 2.750451, 14.098623], [2.816163, 2.785617, 22.133586], [-0.020373, -0.000967, 0.122864], [5.501, 5.501, 8.056356], [5.501284, 5.504321, 16.117699], [2.7505, 2.7505, 8.056356], [2.748676, 2.753534, 16.10741], [5.506045, 5.500201, 4.09836], [5.501, 5.501, 12.084534], [5.499129, 5.513781, 20.182044], [2.748603, 2.748975, 3.942984], [2.7505, 2.7505, 12.084534], [2.759616, 2.764606, 20.16577], [2.756387, 5.502552, 2.012466], [2.750443, 5.500908, 10.070445], [2.751057, 5.504899, 18.109874], [5.50026, 2.752631, 2.012559], [5.501057, 2.750408, 10.070445], [5.502215, 2.752984, 18.102694], [2.752049, 5.500434, 6.043549], [2.750557, 5.501092, 14.098623], [5.501384, 2.749932, 6.043498], [5.500943, 2.750592, 14.098623], [5.505438, 2.76783, 22.27005], [1.471175, 1.300324, 23.982415], [1.406439, 1.41356, 31.705756], [1.416487, 1.469601, 39.552753], [4.129355, 1.381045, 24.191917], [4.170067, 1.487194, 32.132845], [4.18579, 1.569617, 39.957159], [4.166448, 1.43392, 0.007826], [1.390063, 4.165887, 24.042241], [1.332311, 4.178366, 31.760645], [1.32184, 4.236341, 39.608944], [4.075448, 4.215921, 24.213535], [4.095939, 4.252, 32.187734], [4.083607, 4.334079, 40.015302], [4.071586, 4.153256, 0.035165], [0.212531, 5.621252, 26.019044], [0.313262, 0.165778, 33.852661], [0.284202, 0.226239, 41.682549], [2.549879, 2.750218, 25.90236], [2.455887, 2.815522, 33.752557], [2.47699, 2.874532, 41.581683], [0.953128, 1.643204, 28.205518], [0.971482, 1.699587, 36.090214], [0.953321, 1.791659, 43.867749], [3.886836, 0.993067, 27.883404], [3.928166, 1.092503, 35.650735], [3.918207, 1.141123, 43.517423], [1.577019, 4.582278, 28.204858], [1.574763, 4.638881, 36.076167], [1.615912, 4.73906, 43.845613], [4.551297, 3.93756, 27.787969], [4.531447, 4.031798, 35.636689], [4.557941, 4.083148, 43.504821], [5.404697, 5.504121, 22.130534], [5.204547, 5.491506, 30.038822], [5.189667, 5.565606, 37.874241], [5.303166, 5.644089, 45.650986], [3.038826, 2.861951, 30.135952], [3.047042, 2.915862, 37.974346], [2.953246, 2.962745, 45.802663], [5.535906, 5.519939, 24.125521], [5.501689, 5.58328, 31.946745], [5.496424, 5.653882, 39.773269], [2.72988, 2.762814, 24.06672], [2.751189, 2.83278, 31.946745], [2.75819, 2.902512, 39.77754], [2.771157, 2.753634, 0.09449], [5.4857, 5.549189, 28.016713], [5.501965, 5.616192, 35.863451], [5.520707, 5.685394, 43.644974], [2.753199, 2.797888, 28.015685], [2.751465, 2.865692, 35.863451], [2.75454, 2.93387, 43.695967], [2.739476, 5.506578, 26.000425], [2.749933, 5.567998, 33.820137], [2.746298, 5.649156, 41.64555], [5.506832, 2.730892, 25.906968], [5.501433, 2.781208, 33.822201], [5.513378, 2.865262, 41.642769], [2.778501, 5.510368, 22.436264], [2.752299, 5.593731, 30.062983], [2.752996, 5.664386, 37.906765], [2.763481, 0.22339, 45.722288], [5.502094, 2.88143, 30.046875], [0.001496, 2.950176, 37.904702], [-0.011228, 2.994606, 45.721143]]}}, "run_times": ["r²SCAN relaxation of a strained layer in the DFT code, 4 runs (20 atoms): 31 to 70 s each on 16 vCPUs (AMD EPYC, Intel Xeon).", "r²SCAN bands and permittivity of a strained layer in the DFT code, 2 runs (20 atoms): 112 to 153 s each on 16 vCPUs (Intel Xeon).", "r²SCAN, HSE06, dielectric-dependent hybrid and spin–orbit levels of a strained layer in the DFT code, 2 runs (20 atoms): 143 to 200 s each on 16 vCPUs (AMD EPYC, Intel Xeon).", "r²SCAN relaxation of the superlattice (120 atoms): 301 s on 16 vCPUs (Intel Xeon)."]}